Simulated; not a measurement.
{"formula": "HoCr2Si2", "space_group": "I4/mmm", "property": "magnetic ground state among collinear orders", "method": {"name": "r²SCAN", "program": "our DFT code", "known_error": "On metals of V to Ni other than oxides and halides in our tests, it told rightly whether a magnet has a net moment or is an antiferromagnet in 82 of 96, made strong magnets' net moments 14% too large on average, and gave moments to 13 of 22 that have no magnetic order. Its competing phases and elements may have used one too. Put on one zero, their energies agreed within 0.13 meV per atom in nine of ten, but about one magnetic run in fifty ended in another state."}, "notes": ["The moments are spins alone, and a site's is that within a sphere whose radius is about 0.4 of its atom's shortest bond.", "Ho is calculated as trivalent, with its 4f electrons held in the core, so their moment and levels are left out. Its PAW file is pslibrary's, regenerated with an added f projector that was set by agreement with VASP.", "r²SCAN can give a metal moments that are too large, or that the real one lacks, and can choose the wrong order.", "r²SCAN's large moments on Cr made several metals' volumes over 5% too large in our tests."], "caution": "Some of these results are doubtful; see the notes after them.", "structure": {"cell": {"a": 3.957, "c": 10.677}, "sites": [["Ho", "2a", 0, 0, 0], ["Cr", "4d", 0, 0.5, 0.25], ["Si", "4e", 0, 0, 0.389]], "relaxed_in": "r²SCAN", "starting_structure": "a measured one from the Crystallography Open Database"}, "values": {"magnetic_order_without_4f_moments": "antiferromagnetic", "kind_of_order_is_decided_in_this_method": true, "net_moment_without_4f_moments_μB_per_formula_unit": 0.0, "site_moments_without_4f_moments_μB": {"Cr": [2.83, -2.83]}, "list_of_orders": [{"order": "the ground state's order (spins opposed in all of the Cr–Cr pairs at 2.85 Å and all at 5.28 Å)", "energy_meV_per_magnetic_atom": -316}, {"order": "spins opposed in all of the Cr–Cr pairs at 2.85 Å and none at 5.28 Å", "energy_meV_per_magnetic_atom": -144}, {"order": "spins opposed in half of the Cr–Cr pairs at 2.85 Å and none at 5.28 Å", "energy_meV_per_magnetic_atom": -93}, {"order": "spins opposed in half of the Cr–Cr pairs at 2.85 Å and half at 5.28 Å", "energy_meV_per_magnetic_atom": -44}, {"order": "parallel spins", "energy_meV_per_magnetic_atom": 0}]}, "measured": ["The measured magnetic order of its Cr atoms is antiferromagnetic (quoted by Mukherjee et al., arXiv:1111.6367, 2011).", "A real order can be non-collinear, or repeat over a longer distance than any of the few arrangements that are calculated."], "ground_state": {"method": "r²SCAN", "program": "our DFT code", "energy_above_hull_meV_per_atom": 0}, "notes_on_the_results": {"notes": ["By their coarse meshes of k-points, the list's energies can be several meV off.", "Spins are opposed in all of the Cr–Cr pairs at 2.80 Å and in none at 3.96 Å. The spins form alternating (101) layers, 1.9 Å apart.", "This is the lowest state found from nine collinear starts. The list's distances and energies, per Cr, are from rougher runs with fewer k-points, on the structure relaxed from parallel spins. With the two compared states relaxed and with the full k-points, this state lies 342 meV per Cr below parallel spins. The list leaves out further states, from −29 up."]}}